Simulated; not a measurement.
{"material": "amorphous Sc₀.₆Ta₀.₄O₁.₉ on 4H-SiC", "family": "amorphous insulators on GaN and silicon carbide", "design": {"channel": "4H-SiC", "host": "Sc", "guest": "Ta", "share": 0.4, "nitrogen": 0}, "what": "one cell of amorphous Sc₀.₆Ta₀.₄O₁.₉", "formula": "Sc22Ta14O68", "method": "Quenched from the melt with the learned potential PET-MAD, which also gave the vibrations, and relaxed with its cell in r²SCAN (our DFT code). The gap with vibrations is from one snapshot, so its difference from the gap at rest is noisy. A gap is at Γ. It passes over one filled level for every 20 anions, and up to as many empty ones that are spread over fewer than ten atoms. The optical permittivity is from r²SCAN in VASP.", "check_against_measurements": {"summary": "Barriers for holes were compared with 18 photoemission values from three groups, mostly of simple oxides on GaN. A change of insulator within one group's values was 0.63 eV off, against 1.03 eV for predicting no change, but among the metal oxides alone it was hardly better than predicting no change. Barriers for electrons failed the same check (1.6 eV off, no better than no change), and oxynitrides, the interface's own dipole and the other properties are unchecked.", "properties": {"barrier for holes": {"bar": "missed, with an error in a change of 0.63 eV, where 0.5 was allowed and predicting no change gives 1.03", "least_change_taken_as_resolved": "0.65 eV"}}, "failed": {"barrier for electrons": "an error in a change of 1.63 eV, against a bar of 0.50 and 1.60 for predicting no change"}}, "known_limit": "Against 12 measured cases on GaN and SiC, ten of this method's conduction edges were within about 0.8 eV, as often high as low. MgO's was about 3 eV too low, and that of an oxide of Al and Ti 1.5 eV too high. So a change in the barrier for electrons between insulators was no better than predicting none.", "caveats": ["By our own rule, a cell is partly crystallised if its cations' strongest Bragg peak is over half a perfect crystal's. Glassy ones have 0.15 to 0.4 of it, and some lie between.", "The hybrid's gaps of these glasses can miss those of real films by about 2 eV either way. Silica's is 9.9 eV against a measured 8.9 (Afanas'ev and Stesmans, 2000), and MgO's barriers on GaN are 2.3 eV for holes and 0.1 for electrons, against a measured 1.2 and 2.8 (Supardan and colleagues, 2019)."], "quench_ps": 14.1, "partly_crystallised": false, "density_g_cm3": 5.045, "optical_permittivity_zz": 3.79, "gap_ev": {"r2scan": 4.15, "hse06": 5.271, "dielectric_dependent_pbe0": 6.174, "dielectric_dependent_pbe0_with_vibrations": 5.846}, "cations": {"Sc": {"anions_around": 5.818, "median_bond_angstrom": 2.115}, "Ta": {"anions_around": 5.714, "median_bond_angstrom": 1.964}}, "largest_force_left_ev_angstrom": 0.013, "structure_from_learned_potential": {"lattice_angstrom": [[11.637, 0.0, 0.0], [0.0, 11.637, 0.0], [0.0, 0.0, 11.637]], "sites_fractional": [["Sc", 0.5136, 0.1946, 0.2878], ["Sc", 0.7214, 0.6486, 0.5028], ["O", 0.2138, 0.5993, 0.9825], ["O", 0.6552, 0.3256, 0.9523], ["O", 0.2263, 0.2162, 0.779], ["O", 0.4197, 0.4857, 0.757], ["O", 0.2487, 0.3698, 0.1664], ["Ta", 0.3175, 0.8289, 0.6188], ["O", 0.0683, 0.2004, 0.9796], ["Ta", 0.1066, 0.7194, 0.0046], ["Sc", 0.6912, 0.3198, 0.1257], ["O", 0.0469, 0.8028, 0.287], ["Ta", 0.2154, 0.5173, 0.5033], ["Ta", 0.6998, 0.3591, 0.7995], ["Sc", 0.4804, 0.6894, 0.3874], ["Sc", 0.0877, 0.4552, 0.2404], ["O", 0.3491, 0.6686, 0.6508], ["O", 0.4072, 0.5379, 0.0809], ["O", 0.2688, 0.9107, 0.3149], ["O", 0.6507, 0.3033, 0.3095], ["O", 0.9957, 0.4154, 0.0802], ["Sc", 0.5337, 0.9468, 0.8439], ["Ta", 0.454, 0.7071, 0.0474], ["O", 0.5408, 0.2222, 0.1237], ["Ta", 0.567, 0.184, 0.6324], ["O", 0.1622, 0.4104, 0.3997], ["O", 0.4309, 0.3462, 0.3402], ["Ta", 0.5871, 0.4251, 0.4078], ["O", 0.5326, 0.5319, 0.2906], ["O", 0.2875, 0.3962, 0.5973], ["O", 0.9579, 0.5457, 0.2982], ["O", 0.7568, 0.4796, 0.1218], ["O", 0.6447, 0.721, 0.3718], ["O", 0.8262, 0.2161, 0.0946], ["Sc", 0.5144, 0.2032, 0.9513], ["O", 0.5117, 0.1313, 0.4722], ["Sc", 0.6889, 0.597, 0.2346], ["Ta", 0.9792, 0.2584, 0.0943], ["O", 0.5704, 0.8225, 0.9616], ["O", 0.1329, 0.0125, 0.7736], ["O", 0.014, 0.3306, 0.7283], ["O", 0.8464, 0.4246, 0.8471], ["Ta", 0.0737, 0.8629, 0.7799], ["Sc", 0.382, 0.005, 0.4306], ["O", 0.9441, 0.807, 0.696], ["O", 0.7465, 0.8866, 0.8236], ["O", 0.0118, 0.5748, 0.8765], ["Sc", 0.3666, 0.2781, 0.4911], ["O", 0.0528, 0.2487, 0.2372], ["O", 0.4231, 0.6681, 0.8944], ["O", 0.2969, 0.9949, 0.5786], ["O", 0.1965, 0.5792, 0.2257], ["O", 0.2268, 0.4374, 0.8347], ["Sc", 0.8775, 0.5397, 0.0021], ["O", 0.1083, 0.5531, 0.6434], ["Sc", 0.5249, 0.6016, 0.6838], ["Ta", 0.9289, 0.7016, 0.2891], ["O", 0.5384, 0.339, 0.5389], ["O", 0.8849, 0.5853, 0.6575], ["O", 0.6001, 0.6752, 0.1092], ["Sc", 0.2087, 0.7382, 0.2842], ["O", 0.9097, 0.0924, 0.8404], ["O", 0.4202, 0.0717, 0.8801], ["Sc", 0.2233, 0.217, 0.241], ["O", 0.8844, 0.7169, 0.4486], ["O", 0.3903, 0.7095, 0.2325], ["O", 0.3016, 0.1595, 0.38], ["O", 0.6652, 0.7115, 0.6593], ["O", 0.4113, 0.827, 0.4824], ["Sc", 0.2828, 0.4386, 0.0087], ["Ta", 0.3342, 0.9572, 0.1758], ["Sc", 0.0588, 0.183, 0.8087], ["O", 0.7305, 0.5029, 0.3975], ["O", 0.3804, 0.3161, 0.9328], ["O", 0.3887, 0.863, 0.0583], ["O", 0.7883, 0.6673, 0.9257], ["O", 0.8009, 0.7293, 0.1944], ["O", 0.3439, 0.5674, 0.4203], ["O", 0.8078, 0.9392, 0.0486], ["O", 0.6454, 0.0816, 0.9162], ["O", 0.1519, 0.8129, 0.6262], ["O", 0.0076, 0.8399, 0.9259], ["Sc", 0.7228, 0.7845, 0.0327], ["Sc", 0.3587, 0.5072, 0.2442], ["Sc", 0.0151, 0.6964, 0.5683], ["Ta", 0.7904, 0.0126, 0.9105], ["O", 0.6474, 0.4926, 0.7434], ["O", 0.5536, 0.5683, 0.517], ["O", 0.5324, 0.278, 0.7773], ["O", 0.1825, 0.7555, 0.8376], ["O", 0.2611, 0.0911, 0.1328], ["O", 0.1841, 0.8055, 0.1118], ["Sc", 0.3091, 0.0671, 0.7455], ["Sc", 0.7967, 0.7261, 0.7638], ["O", 0.1388, 0.6589, 0.4499], ["O", 0.3927, 0.2022, 0.651], ["Sc", 0.2853, 0.6039, 0.8104], ["O", 0.9877, 0.654, 0.0922], ["Ta", 0.3486, 0.3389, 0.7694], ["Ta", 0.9858, 0.4868, 0.7466], ["O", 0.7179, 0.2483, 0.6761], ["O", 0.4598, 0.0197, 0.2573], ["O", 0.5732, 0.0394, 0.69], ["O", 0.3863, 0.8864, 0.7505]]}, "structure_after_r2scan": {"lattice_angstrom": [[11.788, -0.139, -0.06], [-0.139, 11.403, 0.051], [-0.06, 0.051, 11.292]], "sites_fractional": [["Sc", 0.5024, 0.192, 0.2848], ["Sc", 0.7295, 0.6497, 0.5178], ["O", 0.2168, 0.5626, 0.9866], ["O", 0.6422, 0.326, 0.9506], ["O", 0.2127, 0.2099, 0.7583], ["O", 0.4194, 0.4829, 0.7642], ["O", 0.2302, 0.3649, 0.1633], ["Ta", 0.2882, 0.8167, 0.6052], ["O", 0.0979, 0.2508, 0.9673], ["Ta", 0.1402, 0.6982, 0.0452], ["Sc", 0.6843, 0.3214, 0.1291], ["O", 0.0776, 0.7916, 0.2597], ["Ta", 0.2246, 0.539, 0.5058], ["Ta", 0.6845, 0.3597, 0.794], ["Sc", 0.4972, 0.7046, 0.378], ["Sc", 0.0854, 0.4787, 0.2259], ["O", 0.3255, 0.6501, 0.6406], ["O", 0.4237, 0.5716, 0.081], ["O", 0.2668, 0.9287, 0.2971], ["O", 0.6399, 0.3067, 0.3109], ["O", 0.9749, 0.3869, 0.1047], ["Sc", 0.5102, 0.9377, 0.846], ["Ta", 0.4856, 0.716, 0.0309], ["O", 0.5299, 0.2285, 0.1206], ["Ta", 0.5538, 0.1746, 0.6285], ["O", 0.1682, 0.4411, 0.39], ["O", 0.4283, 0.3607, 0.3337], ["Ta", 0.5797, 0.4334, 0.4089], ["O", 0.5347, 0.5464, 0.2841], ["O", 0.2953, 0.405, 0.5842], ["O", 0.9777, 0.5525, 0.3358], ["O", 0.756, 0.481, 0.1231], ["O", 0.6628, 0.7278, 0.3764], ["O", 0.8049, 0.2005, 0.0956], ["Sc", 0.4938, 0.2016, 0.9492], ["O", 0.5038, 0.1287, 0.4675], ["Sc", 0.6999, 0.6026, 0.2398], ["Ta", 0.969, 0.2274, 0.0733], ["O", 0.6217, 0.8078, 0.9122], ["O", 0.1111, 0.0026, 0.8025], ["O", 0.9937, 0.3098, 0.7091], ["O", 0.8347, 0.412, 0.8391], ["Ta", 0.0617, 0.8451, 0.824], ["Sc", 0.3713, 0.0017, 0.4203], ["O", 0.9346, 0.7893, 0.7336], ["O", 0.8126, 0.9211, 0.8891], ["O", 0.0128, 0.5384, 0.8706], ["Sc", 0.3585, 0.2819, 0.4777], ["O", 0.0479, 0.1603, 0.1955], ["O", 0.4411, 0.6808, 0.8696], ["O", 0.2668, 0.9834, 0.5636], ["O", 0.2073, 0.6067, 0.2027], ["O", 0.2162, 0.431, 0.8036], ["Sc", 0.8831, 0.5295, 0.0003], ["O", 0.0948, 0.5432, 0.624], ["Sc", 0.5195, 0.6135, 0.6938], ["Ta", 0.9512, 0.7067, 0.2998], ["O", 0.5271, 0.3398, 0.5384], ["O", 0.8773, 0.5728, 0.6385], ["O", 0.6248, 0.6984, 0.1096], ["Sc", 0.2431, 0.7498, 0.3066], ["O", 0.9204, 0.1322, 0.9287], ["O", 0.4019, 0.0709, 0.8648], ["Sc", 0.2173, 0.1887, 0.206], ["O", 0.8991, 0.7429, 0.4549], ["O", 0.4212, 0.7676, 0.2192], ["O", 0.3072, 0.1646, 0.3536], ["O", 0.6613, 0.7263, 0.6632], ["O", 0.3912, 0.8218, 0.4687], ["Sc", 0.214, 0.3847, 0.9784], ["Ta", 0.3613, 0.9394, 0.1564], ["Sc", 0.0552, 0.1798, 0.8079], ["O", 0.7279, 0.5052, 0.404], ["O", 0.3563, 0.3088, 0.9268], ["O", 0.444, 0.8843, 0.0182], ["O", 0.81, 0.6704, 0.9346], ["O", 0.8273, 0.724, 0.1971], ["O", 0.3394, 0.5972, 0.3906], ["O", 0.7622, 0.9632, 0.1109], ["O", 0.6251, 0.0756, 0.9251], ["O", 0.1344, 0.807, 0.6652], ["O", 0.0244, 0.8145, 0.9837], ["Sc", 0.7562, 0.7977, 0.0454], ["Sc", 0.3577, 0.5025, 0.2277], ["Sc", 0.0086, 0.6998, 0.5866], ["Ta", 0.7737, 0.0523, 0.9779], ["O", 0.6408, 0.4999, 0.7375], ["O", 0.5484, 0.5777, 0.5174], ["O", 0.5181, 0.2747, 0.7728], ["O", 0.1816, 0.7397, 0.8712], ["O", 0.3023, 0.083, 0.1041], ["O", 0.2418, 0.8142, 0.0998], ["Sc", 0.2874, 0.0564, 0.7359], ["Sc", 0.7642, 0.7678, 0.7967], ["O", 0.1661, 0.7035, 0.4731], ["O", 0.3799, 0.1942, 0.6391], ["Sc", 0.289, 0.5972, 0.8219], ["O", 0.0086, 0.612, 0.1107], ["Ta", 0.3436, 0.3357, 0.7542], ["Ta", 0.9712, 0.4695, 0.7302], ["O", 0.7027, 0.2421, 0.6726], ["O", 0.4715, 0.0113, 0.2602], ["O", 0.5615, 0.0266, 0.6895], ["O", 0.3672, 0.873, 0.7361]]}, "run_times": ["r²SCAN and HSE06 on the channel's crystal in our DFT code (8 atoms): 8 s on 16 vCPUs (Intel Xeon).", "melt, quench and vibrations of the glass with PET-MAD, 6 runs (104 atoms): 848 to 2,731 s each on 4 vCPUs (AMD EPYC, Intel Xeon).", "r²SCAN relaxation of the glass in our DFT code, 6 runs (104 atoms): 116 to 658 s each on 16 vCPUs (AMD EPYC, Intel Xeon).", "levels of the glass in our DFT code, once with HSE06 and twice with dielectric-dependent PBE0, 6 runs (104 atoms): 251 to 586 s each on 16 vCPUs (AMD EPYC, Intel Xeon).", "melt and quench of the insulator on the channel with PET-MAD, 10 runs (273 atoms): 531 to 1,534 s each on 16 vCPUs (AMD EPYC, Intel Xeon).", "r²SCAN relaxation of the stack in our DFT code, 10 runs (369 atoms): 210 to 668 s each on 16 vCPUs (Intel Xeon)."]}